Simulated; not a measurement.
{"formula": "Co2Ta2O7", "space_group": "C2/m", "property": "relaxed structure and formation energy", "method": {"name": "r²SCAN+U (U = 2.3 eV on Co)", "program": "dft", "known_error": "On oxides and halides with a U in our tests, it missed measured formation enthalpies by 0.03 eV per atom and volumes by 1% on average. Its competing phases and elements may have used any of our builds. Put on one zero, their energies agreed within 0.13 meV per atom in nine of ten, but about one magnetic run in fifty ended in another state."}, "notes": ["The values with spin–orbit coupling rest on a further run, with no atom moved and the spins started along c. All the others leave it out.", "The hull is built from a list of measured and predicted phases of these elements, in the same method. Most of those were relaxed by a learned potential and then loosely by DFT, which in a few left the potential's cell as it was.", "The energies of the metals with a U, and of O₂, F₂ and Cl₂, each have a shift that is fitted to measured formation enthalpies.", "A label such as O1 counts that element's sites, in the structure's order.", "The formation energy is relative to Co's fitted energy, bcc Ta and O₂'s fitted energy.", "Our list of phases has no other structure of this formula, so none was compared.", "Its gap is called direct or indirect in the zone of the magnetic cell, which is twice as large as the crystal's primitive cell and folds its bands.", "In our tests on oxides, the gap in r²SCAN with a U missed measured ones by 0.5 eV on average, and was about as often too wide as too narrow.", "r²SCAN+U can choose the wrong magnetic order, or give one to a crystal that really has none."], "caution": "Some of these results are doubtful; see the notes after them.", "structure": {"cell": {"a": 6.596, "b": 8.561, "c": 5.31, "beta": 100.41}, "sites": [["Co", "4g", 0, 0.3097, 0], ["Ta", "4i", 0.2579, 0, 0.3972], ["O", "2c", 0, 0, 0.5], ["O", "4i", 0.4403, 0, 0.7265], ["O", "8j", 0.2265, 0.1825, 0.2106]], "relaxed_in": "r²SCAN+U (U = 2.3 eV on Co)", "before_relaxation": {"source": "a guess, made by putting other elements into a known structure and scaling its cell", "space_group": "C2/m", "cell": {"a": 6.89, "b": 8.941, "c": 5.093, "beta": 103.6}, "sites": [["Co", "4g", 0, 0.311, 0], ["Ta", "4i", 0.239, 0, 0.403], ["O", "2c", 0, 0, 0.5], ["O", "4i", 0.41, 0, 0.719], ["O", "8j", 0.231, 0.161, 0.214]]}}, "values": {"formation_energy_eV_per_atom": -2.419, "energy_above_hull_meV_per_atom": 107, "band_gap_eV": 3.3, "gap_is_direct": true, "least_direct_gap_eV": 3.3, "density_g_per_cm3": 6.66, "volume_Å3_per_atom": 13.41, "magnetic_order": "antiferromagnetic", "kind_of_order_is_decided_in_this_method": true, "net_moment_μB_per_formula_unit": 0.0, "formation_energy_with_spin_orbit_eV_per_atom": -2.417, "band_gap_with_spin_orbit_eV": 3.28, "dimensions_of_bonding": 3, "is_polar": false, "nearest_neighbours_Å": {"Ta–O": 1.84, "Co–O": 2.02}, "neighbours": {"Co": "6 O (2 at 2.02, 2 at 2.17 and 2 at 2.29 Å)", "Ta": "5 O (4 at 1.84 to 1.93 and 1 at 2.21 Å) [TaO₅ trigonal bipyramid]", "O1": "2 Ta at 1.88 Å (180° apart)", "O2": "2 Ta at 1.93 and 2.21 Å and 2 Co at 2.17 Å", "O3": "1 Ta at 1.84 Å and 2 Co at 2.02 and 2.29 Å"}, "shortest_distances_of_other_pairs_Å": {"Ta–Ta": 3.18, "Co–Co": 3.26, "Co–Ta": 3.3}, "lowest_mixture_of_other_formulas": [{"formula": "CoTa2O6", "space_group": "P4_2/mnm", "share_of_atoms": 0.818, "formation_energy_eV_per_atom": -2.814}, {"formula": "CoO", "space_group": "P6_3mc", "share_of_atoms": 0.182, "formation_energy_eV_per_atom": -1.233, "structure_is_from": "the Materials Project"}], "energy_above_that_mixture_meV_per_atom": 107}, "notes_on_the_results": {"notes": ["DFT reaches this structure both by itself and after a learned potential has taken the relaxation's first steps. No distortion of lower symmetry was looked for, except any that an order of spins or orbitals brings, so the crystal may be unstable against one.", "Through its 6 O, Co shares edges with 3 Co and 2 Ta, and corners with 4 Ta. Through its 5 O, Ta shares edges with 2 Co and 1 Ta, and corners with 4 Co and 1 Ta (Ta–O–Ta 180°).", "The CoO in the mixture lies 4 meV per atom below its usual form, which is in space group Fm-3m (COD 1533087).", "Occupations of the d shells' natural orbitals, out of 1 for each spin, with U = 2.3 eV on Co: Co, majority 1.00 × 3, 0.99 × 2 and minority 0.99 × 2, 0.10, 0.08, 0.05.", "The electrons with a U may settle in several states, and this is the lowest that a search found in this cell."]}, "run_times": {"relaxation_and_ground_state": ["The learned potential PET-OMat, first guess at the structure, which DFT may not use (11 atoms): 12 s on 4 vCPUs (AMD EPYC).", "r²SCAN+U single point, 20 runs: from 8 s (11 atoms, 75 k-points, light settings) to 27 s (22 atoms, 36 k-points, spin-polarised, light settings) on 4 vCPUs (AMD EPYC), summing to 5.8 min.", "r²SCAN+U single point, 6 runs (spin-polarised): from 10 s (22 atoms, 40 k-points, light settings) to 27 s (22 atoms, 144 k-points) on 16 vCPUs (AMD EPYC), summing to 95 s.", "r²SCAN+U search for the lowest filling of the orbitals, 3 runs (spin-polarised, light settings): from 21 s (22 atoms, 12 k-points) to 3.4 min (11 atoms, 3×3×3 k-mesh) on 4 vCPUs (AMD EPYC), summing to 6.8 min.", "r²SCAN+U relaxation, 2 runs (11 atoms, spin-polarised): 15 s (48 k-points, 7 steps) and 18 s (75 k-points, 9 steps) on 16 vCPUs (AMD EPYC).", "r²SCAN+U single point with band energies, 3 runs (22 atoms, spin-polarised): from 18 s (144 k-points, bands at 10 k-points) to 30 s (144 k-points, bands at 94 k-points) on 16 vCPUs, summing to 66 s.", "r²SCAN+U+SOC single point with band energies (22 atoms, 24 k-points, bands at 12 k-points): 1.8 min on 16 vCPUs (AMD EPYC).", "Together these used 2.2 vCPU-hours."]}}